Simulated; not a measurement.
{"property": "hyperfine couplings of a paramagnetic defect, as ESR and ENDOR would see them", "host": "monoclinic ZrO₂", "formula": "ZrO2", "defect": "N on a site of O next to Y on a site of Zr", "symbol": "N_O–Y_Zr", "charge": -1, "spin_S": "1/2", "lies_on": "site 1 of O's 2 kinds (4 Zr at a mean 2.21 Å in the crystal)", "method": "Every coupling is calculated by DFT, and not measured, in the plane-wave PAW program VASP 6.6.1 (a patched build), with the tensors as in Szász, Hornos, Marsman and Gali (Phys. Rev. B 88, 075202). Each is under its method's name: the screened hybrid HSE06; DD-PBE0, an unscreened hybrid with a share of 1/ε∞ = 0.206 of exact exchange (with ε∞ from r²SCAN in our DFT code); the meta-GGA r²SCAN; or the GGA PBEsol. With less exact exchange a trapped carrier tends to spread further. The cell has 144 sites, on r²SCAN's lattice from our DFT code, with the Γ point alone, a cutoff of 400 eV and the PAW files N, O, Y_sv and Zr_sv_GW. The starting structure and the spin came from an earlier search over sites, shapes and spins, in r²SCAN and HSE06 in our DFT code. HSE06 relaxed it at that spin, aiming at forces under 0.05 eV/Å. Each method was then made self-consistent at that one structure and spin, from HSE06's orbitals. The contact term includes VASP's perturbative term for the core's polarisation at N and O, which VASP finds with a GGA's potential in every method. It leaves out the frozen core's polarisation at Y and Zr. The calculation is scalar-relativistic, with no spin–orbit coupling, and so has no g shift and no orbital term. It has no vibrations either. Nuclear spins, moments and abundances are from EasySpin's table, after Stone (IAEA INDC(NDS)-0658 and 0650).", "lab_check": "For nuclei other than transition-metal guests' own, the method passed its check against 73 measured couplings of 45 centres: HSE06's median error in a coupling's size was 7%, with 65 within 30%. DD-PBE0's was 7%, r²SCAN's 10% and PBEsol's 19%. HSE06's median error in 16 measured quadrupole couplings' sizes was 8%, and 58 of 71 centres had the point group of their source's model. Signs weren't checked, and many of the measured values were read from abstracts or from others' tables. Another 8 measured centres have no finished calculation.", "known_error": "In tests in HSE06 on a few centres, the largest coupling of the atom with the most spin changed by up to 7% in a cell twice as large (5 centres, in SiC, AlN, Si₃N₄ and HfO₂), by up to 3% with a higher cutoff and finer grids (9 centres), and by under 1% when relaxed further (10). In the first two of those tests, weaker couplings changed by up to 11% and 6%. All of those were at the Γ point. For five more centres in smaller cells of InGaZnO₄, In₂O₃ and ZnO, three of them at a mean-value point, the higher cutoff and finer grids changed none by over 4%. In narrower gaps the spin reaches further, and the errors are larger: for Se⁺ in Si, in PBEsol, 512 sites on a mesh changed the nearest Si's coupling by about 20%, and a weaker one by over a factor of two. Each PAW file was tested on a few small radicals or free ions, against all-electron X2C in PySCF in the same functional, with the coupling's operator by our own code. Each isotope below has VASP's error in a for the worst test with s-like spin, and for the worst with pure p or d spin, whose a comes from polarisation alone, where there was such a test. Those errors are percentages of the all-electron HSE06 value, and a positive one lies on the side away from zero. With p or d spin, much of r²SCAN's and PBEsol's difference from HSE06 in a is this error in the core's treatment, so b and the atoms' spins compare the functionals more fairly. The field gradients weren't tested in that way. Quadrupole couplings of B, Zn, Ga, Ge and In may be somewhat off. Searching 61 defects again, with three times the random moves, found a lower state at 7 of their 183 stable charges (4%).", "definitions": "Couplings are for H = S·A·I, with the state's whole spin S, and include the sign of the isotope's magnetic moment. The isotropic part a is the contact term. The axial part b is half of the dipolar principal value of largest size, so an axial tensor has a + 2b along its axis and a − b across it. At g = 2, 28.0 MHz splits a line by 1 mT. Vzz is the electric field gradient's principal value of largest size, and η is |Vxx − Vyy|/|Vzz|. In the methods other than HSE06, b and Vzz are from the principal values whose axes lie nearest to HSE06's. An atom's spin is the net spin, in electrons, of all the space that is nearer to it than to any other atom, so a vacancy's is shared among its neighbours. The parts by angular momentum are those within its PAW sphere, which misses much of a diffuse orbital and can take in some of a neighbour's. Places are in Å from the defect's middle. They and the axes are in the Cartesian frame of the primitive cell below. A small v is a vacancy.", "notes": ["In the search this charge was never the lowest, at any Fermi level in the gap, so it would be seen only out of equilibrium, as after light or irradiation.", "A small a of Zr is rough, and wasn't used in finding the point group. The couplings were calculated with VASP's fine grid doubled. "], "structure_in_HSE06": {"in_words": "One Y lies on a 7-fold site of Zr, with 6 O at 2.15 to 2.34 Å and 1 N at 2.46 Å. One N lies on a 4-fold site of O, with 3 Zr at 2.17 to 2.25 Å, 1 Y at 2.46 Å and 5 O at 2.62 to 2.81 Å. Those two atoms are 2.46 Å apart.", "atoms_as_element_x_y_z_spin": ["Y -0.63 0.59 -0.88 0.03", "N 0.63 -0.59 0.88 0.82", "O -2.45 1.69 -1.23 0.01", "Zr 1.21 1.03 2.21 -0.01", "O -1.82 -1.05 -0.09 0.03", "Zr -1.07 -1.65 1.78 -0.01", "Zr 1.62 -2.09 -0.48 -0.01", "O 0.12 2.10 0.61 0.02", "O -1.42 -0.16 -2.86 0.00", "O 1.01 -0.63 -1.91 0.02", "O 0.56 2.16 -2.12 0.00", "O 0.08 -0.60 3.44 0.03", "O 0.07 -3.25 0.54 0.00", "O 2.93 -0.13 2.49 0.01", "O 2.39 -2.75 1.44 0.03", "O 3.39 -1.01 -0.18 0.00"]}, "spin_on_all_atoms_by_element": {"HSE06": {"N": 0.82, "O": 0.16, "Y": 0.03, "Zr": -0.02}, "DD-PBE0": {"N": 0.81, "O": 0.17, "Y": 0.03, "Zr": -0.01}, "r²SCAN": {"N": 0.8, "O": 0.19, "Y": 0.03, "Zr": -0.02}, "PBEsol": {"N": 0.72, "O": 0.26, "Y": 0.03, "Zr": -0.01}}, "isotopes": {"¹⁴N": {"I": "1", "γ/2π_MHz/T": 3.078, "Q_barn": 0.02044, "natural_abundance_percent": 99.632, "tests_on_radicals": {"with s-like spin": {"all_electron_a_in_HSE06_MHz": 127, "VASP's_error_percent": {"HSE06": 2, "r²SCAN": 13, "PBEsol": 5}}, "with pure p spin": {"all_electron_a_in_HSE06_MHz": 26.2, "VASP's_error_percent": {"HSE06": 6, "r²SCAN": 67, "PBEsol": 22}}, "VASP's_error_in_b_in_HSE06_percent": 3}}, "⁸⁹Y": {"I": "1/2", "γ/2π_MHz/T": -2.095, "natural_abundance_percent": 100.0, "tests_on_radicals": {"with pure d spin": "none", "with s-like spin": {"all_electron_a_in_HSE06_MHz": -782, "VASP's_error_percent": {"HSE06": 3, "r²SCAN": 4, "PBEsol": 3}}, "VASP's_error_in_b_in_HSE06_percent": 8}}, "¹⁷O": {"I": "5/2", "γ/2π_MHz/T": -5.774, "Q_barn": -0.0256, "natural_abundance_percent": 0.038, "tests_on_radicals": {"with s-like spin": {"all_electron_a_in_HSE06_MHz": -275, "VASP's_error_percent": {"HSE06": 3, "r²SCAN": 15, "PBEsol": 6}}, "with pure p spin": {"all_electron_a_in_HSE06_MHz": -58.8, "VASP's_error_percent": {"HSE06": 5, "r²SCAN": 69, "PBEsol": 19}}, "VASP's_error_in_b_in_HSE06_percent": 2}}, "⁹¹Zr": {"I": "5/2", "γ/2π_MHz/T": -3.975, "Q_barn": -0.176, "natural_abundance_percent": 11.22, "tests_on_radicals": {"with pure d spin": {"all_electron_a_in_HSE06_MHz": 241, "VASP's_error_percent": {"HSE06": 16, "r²SCAN": 58}}, "with s-like spin": {"all_electron_a_in_HSE06_MHz": -255, "VASP's_error_percent": {"HSE06": -12, "r²SCAN": -9, "PBEsol": -10}}, "VASP's_error_in_b_in_HSE06_percent": 0}}}, "about_the_shells": "No symmetry was imposed on the runs. The approximate point group has those of the crystal's operations that keep the nearby atoms within 0.07 Å (0.2 Å in a flexible network, if its bonds match), and the main spins and their couplings within 15%, in HSE06 or on a mesh if one was run. Spins and tensors are averaged over it, since the supercell and its k-point often have less symmetry than the defect. Where they split like nuclei by more than that, the group found is too low. A shell is the nuclei of one element that lie about as far from the defect's middle and whose principal values match within about 5% of the largest, by symmetry or by chance. Its values are their mean, and its place, neighbours and axis are those of one of them. Only the defect's own atoms, those with the most spin and the most strongly coupled are given, and none that lies nearly as close to the defect's image in the next cell. The values are for one frozen structure, whose spin can be gathered on fewer atoms than ESR finds. A real centre that hops or tunnels between like distortions shows their average, and one on another of the host's sites may differ.", "approximate_point_group": "C1", "shells": [{"nucleus": "¹⁴N", "count": 1, "role": "the defect's own and the one with the most spin in HSE06", "place_Å": "0.63 -0.59 0.88", "neighbours": "3 Zr at 2.17 to 2.25 Å and 1 Y at 2.46 Å", "spin_on_each_atom": {"HSE06": 0.823, "DD-PBE0": 0.812, "r²SCAN": 0.798, "PBEsol": 0.716}, "spin_in_its_sphere_in_HSE06": {"s": 0.016, "p": 0.516}, "isotropic_a_MHz": {"HSE06": 16.3, "DD-PBE0": 15.3, "r²SCAN": 39.4, "PBEsol": 13.7}, "core's_part_of_a_in_HSE06_MHz": -36.9, "axial_b_MHz": {"HSE06": 36.1, "DD-PBE0": 35.9, "r²SCAN": 35.9, "PBEsol": 31.3}, "principal_values_in_HSE06_MHz": [88.6, -20.2, -19.6], "axis_of_b_in_HSE06": "0.47 -0.46 0.76", "quadrupole_coupling_eQVzz/h_MHz": {"HSE06": 6.09, "DD-PBE0": 6.04, "r²SCAN": 5.87, "PBEsol": 5.32}, "η_in_HSE06": 0.05}, {"nucleus": "⁸⁹Y", "count": 1, "role": "the defect's own", "place_Å": "-0.63 0.59 -0.88", "from_the_nearest_atom_with_the_most_spin_Å": 2.46, "neighbours": "6 O at 2.15 to 2.34 Å and 1 N at 2.46 Å", "spin_on_each_atom": {"HSE06": 0.032, "DD-PBE0": 0.032, "r²SCAN": 0.03, "PBEsol": 0.03}, "spin_in_its_sphere_in_HSE06": {"s": 0.002, "p": 0.026, "d": 0.029, "f": 0.007}, "isotropic_a_MHz": {"HSE06": -15.6, "DD-PBE0": -14.7, "r²SCAN": -14.6, "PBEsol": -8.38}, "axial_b_MHz": {"HSE06": -5.56, "DD-PBE0": -5.56, "r²SCAN": -5.87, "PBEsol": -5.24}, "principal_values_in_HSE06_MHz": [-26.7, -10.0, -9.95], "axis_of_b_in_HSE06": "0.56 -0.43 0.71"}, {"nucleus": "¹⁷O", "count": 1, "place_Å": "0.08 -0.60 3.44", "from_the_nearest_atom_with_the_most_spin_Å": 2.62, "neighbours": "4 Zr at 2.14 to 2.34 Å", "spin_on_each_atom": {"HSE06": 0.029, "DD-PBE0": 0.031, "r²SCAN": 0.034, "PBEsol": 0.044}, "spin_in_its_sphere_in_HSE06": {"s": 0.002, "p": 0.025}, "isotropic_a_MHz": {"HSE06": -12.4, "DD-PBE0": -12.3, "r²SCAN": -14.4, "PBEsol": -11.4}, "core's_part_of_a_in_HSE06_MHz": 4.02, "axial_b_MHz": {"HSE06": -5.21, "DD-PBE0": -5.42, "r²SCAN": -6.03, "PBEsol": -7.08}, "principal_values_in_HSE06_MHz": [-22.9, -7.28, -7.19], "axis_of_b_in_HSE06": "-0.37 0.27 0.89", "quadrupole_coupling_eQVzz/h_MHz": {"HSE06": -0.78, "DD-PBE0": -0.78, "r²SCAN": -0.82, "PBEsol": -0.8}, "η_in_HSE06": 0.65}, {"nucleus": "¹⁷O", "count": 1, "place_Å": "-1.82 -1.05 -0.09", "from_the_nearest_atom_with_the_most_spin_Å": 2.68, "neighbours": "2 Zr at 2.01 to 2.10 Å and 1 Y at 2.18 Å", "spin_on_each_atom": {"HSE06": 0.026, "DD-PBE0": 0.028, "r²SCAN": 0.03, "PBEsol": 0.039}, "spin_in_its_sphere_in_HSE06": {"s": 0.001, "p": 0.023}, "isotropic_a_MHz": {"HSE06": -7.63, "DD-PBE0": -7.35, "r²SCAN": -8.75, "PBEsol": -6.14}, "core's_part_of_a_in_HSE06_MHz": 3.71, "axial_b_MHz": {"HSE06": -4.81, "DD-PBE0": -4.99, "r²SCAN": -5.33, "PBEsol": -6.45}, "principal_values_in_HSE06_MHz": [-17.2, -2.89, -2.74], "axis_of_b_in_HSE06": "0.91 -0.02 0.41", "quadrupole_coupling_eQVzz/h_MHz": {"HSE06": -0.92, "DD-PBE0": -0.92, "r²SCAN": -0.89, "PBEsol": -0.99}, "η_in_HSE06": 0.02}, {"nucleus": "¹⁷O", "count": 1, "place_Å": "2.39 -2.75 1.44", "from_the_nearest_atom_with_the_most_spin_Å": 2.85, "neighbours": "3 Zr at 2.05 to 2.17 Å", "spin_on_each_atom": {"HSE06": 0.028, "DD-PBE0": 0.029, "r²SCAN": 0.032, "PBEsol": 0.04}, "spin_in_its_sphere_in_HSE06": {"s": 0.001, "p": 0.023}, "isotropic_a_MHz": {"HSE06": -6.89, "DD-PBE0": -6.56, "r²SCAN": -8.2, "PBEsol": -4.97}, "core's_part_of_a_in_HSE06_MHz": 3.87, "axial_b_MHz": {"HSE06": -4.86, "DD-PBE0": -5.02, "r²SCAN": -5.45, "PBEsol": -6.21}, "principal_values_in_HSE06_MHz": [-16.6, -2.08, -1.97], "axis_of_b_in_HSE06": "-0.64 0.77 0.01", "quadrupole_coupling_eQVzz/h_MHz": {"HSE06": -0.63, "DD-PBE0": -0.6, "r²SCAN": -0.52, "PBEsol": -0.55}, "η_in_HSE06": 0.41}, {"nucleus": "¹⁷O", "count": 1, "place_Å": "0.12 2.10 0.61", "from_the_nearest_atom_with_the_most_spin_Å": 2.75, "neighbours": "3 Zr at 2.14 to 2.21 Å and 1 Y at 2.25 Å", "spin_on_each_atom": {"HSE06": 0.022, "DD-PBE0": 0.022, "r²SCAN": 0.024, "PBEsol": 0.03}, "spin_in_its_sphere_in_HSE06": {"s": 0.001, "p": 0.019}, "isotropic_a_MHz": {"HSE06": -6.63, "DD-PBE0": -6.38, "r²SCAN": -7.49, "PBEsol": -5.02}, "core's_part_of_a_in_HSE06_MHz": 3.05, "axial_b_MHz": {"HSE06": -4.05, "DD-PBE0": -4.18, "r²SCAN": -4.47, "PBEsol": -5.09}, "principal_values_in_HSE06_MHz": [-14.7, -2.69, -2.48], "axis_of_b_in_HSE06": "-0.30 0.91 -0.28", "quadrupole_coupling_eQVzz/h_MHz": {"HSE06": 1.3, "DD-PBE0": 1.3, "r²SCAN": 1.33, "PBEsol": 1.29}, "η_in_HSE06": 0.63}, {"nucleus": "¹⁷O", "count": 1, "place_Å": "1.01 -0.63 -1.91", "from_the_nearest_atom_with_the_most_spin_Å": 2.81, "neighbours": "3 Zr at 2.13 to 2.24 Å and 1 Y at 2.29 Å", "spin_on_each_atom": {"HSE06": 0.019, "DD-PBE0": 0.02, "r²SCAN": 0.023, "PBEsol": 0.029}, "spin_in_its_sphere_in_HSE06": {"s": 0.001, "p": 0.017}, "isotropic_a_MHz": {"HSE06": -4.87, "DD-PBE0": -4.66, "r²SCAN": -5.93, "PBEsol": -3.54}, "core's_part_of_a_in_HSE06_MHz": 2.73, "axial_b_MHz": {"HSE06": -3.62, "DD-PBE0": -3.77, "r²SCAN": -4.17, "PBEsol": -4.9}, "principal_values_in_HSE06_MHz": [-12.1, -1.28, -1.2], "axis_of_b_in_HSE06": "-0.06 -0.04 1.00", "quadrupole_coupling_eQVzz/h_MHz": {"HSE06": 1.11, "DD-PBE0": 1.1, "r²SCAN": 1.07, "PBEsol": 1.08}, "η_in_HSE06": 0.64}, {"nucleus": "⁹¹Zr", "count": 1, "place_Å": "1.62 -2.09 -0.48", "from_the_nearest_atom_with_the_most_spin_Å": 2.25, "neighbours": "6 O at 2.07 to 2.25 Å and 1 N at 2.25 Å", "spin_on_each_atom": {"HSE06": -0.008, "DD-PBE0": -0.008, "r²SCAN": -0.009, "PBEsol": -0.007}, "spin_in_its_sphere_in_HSE06": {"s": -0.003, "p": -0.001, "d": -0.007}, "isotropic_a_MHz": {"HSE06": 10.5, "DD-PBE0": 9.98, "r²SCAN": 11.4, "PBEsol": 8.79}, "axial_b_MHz": {"HSE06": 0.74, "DD-PBE0": 0.71, "r²SCAN": 0.82, "PBEsol": 0.58}, "principal_values_in_HSE06_MHz": [12.0, 10.1, 9.38], "axis_of_b_in_HSE06": "-0.48 0.82 0.30", "quadrupole_coupling_eQVzz/h_MHz": {"HSE06": -21.1, "DD-PBE0": -21.2, "r²SCAN": -21.3, "PBEsol": -21.4}, "η_in_HSE06": 0.9}], "agreement_between_methods": {"about": "Each is against HSE06. The overlap is 1 − Σ|s − s′|/Σ(|s| + |s′|) over all atoms, and is 1 where their spins are the same. The counts and the mean are over the shells above that have a principal value of 5 MHz or more in HSE06, and the mean is of the changes' sizes, in the principal value whose axis lies nearest to that of HSE06's largest. DD-PBE0 has nearly HSE06's share of exact exchange in this host, so their agreement is little test.", "DD-PBE0": {"overlap_of_the_atoms'_spins": 0.99, "shells_with_the_same_sign_of_a": "8 of 8", "same_strongest_shell": true, "mean_change_in_the_largest_principal_value_percent": 1}, "r²SCAN": {"overlap_of_the_atoms'_spins": 0.97, "shells_with_the_same_sign_of_a": "8 of 8", "same_strongest_shell": true, "mean_change_in_the_largest_principal_value_percent": 14}, "PBEsol": {"overlap_of_the_atoms'_spins": 0.9, "shells_with_the_same_sign_of_a": "8 of 8", "same_strongest_shell": true, "mean_change_in_the_largest_principal_value_percent": 13}}, "host_crystal": {"space_group": "P2_1/c", "primitive_cell_Å": ["5.1534 0.0000 -0.0098", "0.0000 5.2249 0.0000", "-0.8617 0.0000 5.2606"], "supercell_matrix": [[-1, -2, -1], [1, -2, 1], [-2, 1, 1]], "nearest_image_Å": 12.5}, "run_times": ["a rough start in PBEsol or PBEsol+U, an HSE06 relaxation, and the couplings in HSE06 and then in the three other methods, in VASP (144 atoms): 6,176 s on 16 vCPUs (Intel Xeon)."]}